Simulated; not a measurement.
{"formula": "BaO2", "space_group": "C2/c", "property": "elastic stiffness", "method": {"name": "r²SCAN, from the stresses under strains of about 1% with the atoms relaxed, at 0 K", "program": "dft", "known_error": "In our tests of r²SCAN on semiconductors and insulators without moments, the bulk modulus was typically 6% from the measured one (167 crystals), and the shear modulus 4%, mostly too high (57)."}, "notes": ["The constants are the independent ones, in Voigt's notation, with x along a and y in the plane of a and b.", "The first three moduli are a polycrystal's, as Hill's means of Reuss's and Voigt's bounds, and they give the sound speeds and the Debye temperature. The hydrostatic bulk modulus is a single crystal's, in the limit of zero pressure. The minimum conductivity is Cahill's estimate of what vibrations alone would carry in the same solid fully disordered, at high temperature, and isn't the crystal's.", "An elastically stable crystal can still have unstable vibrations.", "The remaining notes are on the crystal's structure and ground state.", "The gap in r²SCAN is typically 20 to 30% too narrow, by our tests."], "structure": {"cell": {"a": 6.978, "b": 4.308, "c": 6.764, "beta": 101.95}, "sites": [["Ba", "4e", 0, 0.1712, 0.25], ["O", "8f", 0.1882, 0.371, 0.9433]], "relaxed_in": "r²SCAN", "starting_structure": "a calculated one from the Alexandria database"}, "values": {"bulk_modulus_GPa": 67.4, "shear_modulus_GPa": 35.4, "young_modulus_GPa": 90.4, "poisson_ratio": 0.28, "elastically_stable": true, "elastic_constants_GPa": {"C11": 132, "C12": 43.2, "C13": 43.9, "C22": 116, "C23": 42.4, "C33": 108, "C44": 33.4, "C55": 33.1, "C66": 39.1, "C15": -14.7, "C25": 0.3, "C35": -7.1, "C46": 6.8}, "density_g_per_cm3": 5.65, "hydrostatic_bulk_modulus_GPa": 66.5, "bulk_modulus_bounds_GPa": [66.5, 68.3], "shear_modulus_bounds_GPa": [34.6, 36.2], "universal_anisotropy_index": 0.26, "bulk_over_shear_modulus": 1.9, "young_moduli_along_x_y_z_GPa": [103, 92.4, 85.0], "linear_compressibilities_along_x_y_z_per_TPa": [4.41, 4.86, 5.78], "longitudinal_sound_speed_km_per_s": 4.5, "transverse_sound_speed_km_per_s": 2.5, "mean_sound_speed_km_per_s": 2.79, "debye_temperature_K": 325, "minimum_lattice_thermal_conductivity_W_per_m_K": 0.81}, "measured": ["Measured on BaO2 (I4/mmm): bulk modulus 105 GPa.", "Measured on BaO2 (tetragonal, I4/mmm): density 5.43 g/cm³."], "ground_state": {"method": "r²SCAN", "program": "dft", "energy_above_hull_meV_per_atom": 32, "magnetic_order": "none"}, "notes_on_the_results": {"notes": ["The remaining notes are on the crystal's structure and ground state.", "The crystal lies 32 meV per atom above another structure of this formula, a measured one (COD 9013413) in space group I4/mmm."]}, "run_times": {"this_property": ["r²SCAN relaxation in a fixed cell for the elastic constants, 5 runs (6 atoms, 196 k-points): from 8 s (1 step) to 15 s (5 steps) on 4 vCPUs (AMD EPYC), summing to 60 s.", "r²SCAN relaxation in a fixed cell for the elastic constants, 4 runs (6 atoms, 196 k-points): from 7 s (4 steps) to 9 s (5 steps) on 16 vCPUs (AMD EPYC), summing to 32 s.", "Together these used 13 vCPU-minutes."]}}